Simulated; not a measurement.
{"series": "AlN with n Mg on cation sites and n Si on cation sites, in a cell of 48 formula units, as a film at +2% strain", "what_changes": "the number n", "about": "These values are gathered from the members' own records, and the series may have further members that aren't given here. A pair of members is compared in the methods that have both. The methods disagree on it if two put it in opposite orders, each by more than any stated margin, and it's otherwise too close to tell if one is within that margin. Signs are counted likewise. A percentage is null where the mean size is within the margin. Agreement between methods doesn't show that they're right.", "quantities": [{"quantity": "the wurtzite phase's gap, in eV", "methods_and_checks": ["DFT, from structures that the learned potential PET-MAD proposed. Each semilocal functional has its own relaxations, and any other method is a single point on those of r²SCAN+rVV10. A film is a bulk cell, strained from its own composition's stress-free wurtzite phase. The gap counts a defect's level. The nearest checks against measurements follow. The HSE06 gap, against AlScN, AlBN, AlYN and ZnMgO films: 12% off on 13 values (mark 10%); the changes are 39% off; 7 of 8 go the right way. This missed our marks."], "members": [{"member": "n = 0 (Al48N48)", "r²SCAN+rVV10": 4.47, "r²SCAN": 4.48, "PBEsol": 3.7, "LDA": 4.0, "HSE06": 5.2, "G₀W₀@r²SCAN": 5.96}, {"member": "n = 4 (Al40Mg4Si4N48)", "r²SCAN+rVV10": 3.84, "r²SCAN": 3.85, "PBEsol": 3.15, "LDA": 3.39, "HSE06": 4.61}, {"member": "n = 8 (Al32Mg8Si8N48)", "r²SCAN+rVV10": 3.34, "r²SCAN": 3.35, "PBEsol": 2.7, "LDA": 2.94, "HSE06": 4.14}], "agreement": {"margin": 0.03, "all methods": {"on_each_member's_sign": {"agree": 3, "disagree": 0}, "on_each_pair's_order": {"agree": 3, "disagree": 0}}, "r²SCAN against r²SCAN+rVV10": {"on_each_member's_sign": {"agree": 3, "disagree": 0}, "on_each_pair's_order": {"agree": 3, "disagree": 0}, "mean_difference": 0.01, "mean_absolute_difference_as_percent_of_the_mean_size": 0.3, "mean_absolute_difference_in_changes_between_members_as_percent_of_their_mean_size": 0.0}, "PBEsol against r²SCAN+rVV10": {"on_each_member's_sign": {"agree": 3, "disagree": 0}, "on_each_pair's_order": {"agree": 3, "disagree": 0}, "mean_difference": -0.7, "mean_absolute_difference_as_percent_of_the_mean_size": 18.0, "mean_absolute_difference_in_changes_between_members_as_percent_of_their_mean_size": 11.5}, "LDA against r²SCAN+rVV10": {"on_each_member's_sign": {"agree": 3, "disagree": 0}, "on_each_pair's_order": {"agree": 3, "disagree": 0}, "mean_difference": -0.44, "mean_absolute_difference_as_percent_of_the_mean_size": 11.3, "mean_absolute_difference_in_changes_between_members_as_percent_of_their_mean_size": 6.2}, "HSE06 against r²SCAN+rVV10": {"on_each_member's_sign": {"agree": 3, "disagree": 0}, "on_each_pair's_order": {"agree": 3, "disagree": 0}, "mean_difference": 0.767, "mean_absolute_difference_as_percent_of_the_mean_size": 19.7, "mean_absolute_difference_in_changes_between_members_as_percent_of_their_mean_size": 6.2}}}, {"quantity": "the barrier to uniform reversal by the layered hexagonal structure, in meV per formula unit", "methods_and_checks": ["DFT, from structures that the learned potential PET-MAD proposed. Each semilocal functional has its own relaxations, and any other method is a single point on those of r²SCAN+rVV10. A film is a bulk cell, strained from its own composition's stress-free wurtzite phase. A barrier is its top over the starting state, so it leaves out the larger climb from any lower structure on the way. Barriers have no measured values. The nearest checks against measurements follow, for r²SCAN+rVV10. The steepest slope of a uniform reversal's energy against its polarisation, in stress-free cells, against alloy films' coercive fields: 4.0 times as large on 9 values (mark 50%). This missed our marks. In clamped AlScN it's 6 times. Films switch by nuclei and moving walls. That slope's relative changes, against those of coercive fields: the changes are 39% off; 12 of 14 go the right way. This met our marks."], "members": [{"member": "n = 0 (Al48N48)", "r²SCAN+rVV10": 282.4, "r²SCAN": 290.3, "PBEsol": 250.1, "LDA": 252.0, "HSE06": 280.7, "RPA@r²SCAN": 287.3}, {"member": "n = 4 (Al40Mg4Si4N48)", "r²SCAN+rVV10": 276.0, "r²SCAN": 284.3, "PBEsol": 242.2, "LDA": 241.5, "HSE06": 274.5}, {"member": "n = 8 (Al32Mg8Si8N48)", "r²SCAN+rVV10": 298.9, "r²SCAN": 307.1, "PBEsol": 263.4, "LDA": 262.8, "HSE06": 298.8}], "agreement": {"margin": 2.0, "all methods": {"on_each_member's_sign": {"agree": 3, "disagree": 0}, "on_each_pair's_order": {"agree": 3, "disagree": 0}}, "r²SCAN against r²SCAN+rVV10": {"on_each_member's_sign": {"agree": 3, "disagree": 0}, "on_each_pair's_order": {"agree": 3, "disagree": 0}, "mean_difference": 8.13, "mean_absolute_difference_as_percent_of_the_mean_size": 2.8, "mean_absolute_difference_in_changes_between_members_as_percent_of_their_mean_size": 1.7}, "PBEsol against r²SCAN+rVV10": {"on_each_member's_sign": {"agree": 3, "disagree": 0}, "on_each_pair's_order": {"agree": 3, "disagree": 0}, "mean_difference": -33.9, "mean_absolute_difference_as_percent_of_the_mean_size": 11.9, "mean_absolute_difference_in_changes_between_members_as_percent_of_their_mean_size": 14.0}, "LDA against r²SCAN+rVV10": {"on_each_member's_sign": {"agree": 3, "disagree": 0}, "on_each_pair's_order": {"agree": 3, "disagree": 0}, "mean_difference": -33.7, "mean_absolute_difference_as_percent_of_the_mean_size": 11.8, "mean_absolute_difference_in_changes_between_members_as_percent_of_their_mean_size": 24.9}, "HSE06 against r²SCAN+rVV10": {"on_each_member's_sign": {"agree": 3, "disagree": 0}, "on_each_pair's_order": {"agree": 3, "disagree": 0}, "mean_difference": -1.1, "mean_absolute_difference_as_percent_of_the_mean_size": 0.4, "mean_absolute_difference_in_changes_between_members_as_percent_of_their_mean_size": 7.0}}}, {"quantity": "the barrier on the lowest free path found, in meV per formula unit", "methods_and_checks": ["DFT, from structures that the learned potential PET-MAD proposed. Each semilocal functional has its own relaxations, and any other method is a single point on those of r²SCAN+rVV10. A film is a bulk cell, strained from its own composition's stress-free wurtzite phase. A barrier is its top over the starting state, so it leaves out the larger climb from any lower structure on the way. On a free path the rows of atoms needn't reverse in step, so its barrier depends on the cell's size. The main method is r²SCAN+rVV10. The other methods have only the saddle that is highest in the main one. Barriers have no measured values. The nearest checks against measurements follow, for r²SCAN+rVV10. The steepest slope of a uniform reversal's energy against its polarisation, in stress-free cells, against alloy films' coercive fields: 4.0 times as large on 9 values (mark 50%). This missed our marks. In clamped AlScN it's 6 times. Films switch by nuclei and moving walls. That slope's relative changes, against those of coercive fields: the changes are 39% off; 12 of 14 go the right way. This met our marks."], "members": [{"member": "n = 0 (Al48N48)", "r²SCAN+rVV10": 86.8, "r²SCAN": 83.9, "PBEsol": 84.0, "LDA": 87.0, "HSE06": 84.4}, {"member": "n = 4 (Al40Mg4Si4N48)", "r²SCAN+rVV10": 76.1, "r²SCAN": 73.2, "PBEsol": 74.0, "LDA": 76.7, "HSE06": 73.6}, {"member": "n = 8 (Al32Mg8Si8N48)", "r²SCAN+rVV10": 79.6, "r²SCAN": 77.3, "PBEsol": 76.0, "LDA": 78.5, "HSE06": 77.6}], "agreement": {"margin": 2.0, "all methods": {"on_each_member's_sign": {"agree": 3, "disagree": 0}, "on_each_pair's_order": {"agree": 2, "disagree": 0, "too_close_to_tell": 1}}, "r²SCAN against r²SCAN+rVV10": {"on_each_member's_sign": {"agree": 3, "disagree": 0}, "on_each_pair's_order": {"agree": 3, "disagree": 0}, "mean_difference": -2.7, "mean_absolute_difference_as_percent_of_the_mean_size": 3.3, "mean_absolute_difference_in_changes_between_members_as_percent_of_their_mean_size": 5.6}, "PBEsol against r²SCAN+rVV10": {"on_each_member's_sign": {"agree": 3, "disagree": 0}, "on_each_pair's_order": {"agree": 2, "disagree": 0, "too_close_to_tell": 1}, "mean_difference": -2.83, "mean_absolute_difference_as_percent_of_the_mean_size": 3.5, "mean_absolute_difference_in_changes_between_members_as_percent_of_their_mean_size": 14.0}, "LDA against r²SCAN+rVV10": {"on_each_member's_sign": {"agree": 3, "disagree": 0}, "on_each_pair's_order": {"agree": 2, "disagree": 0, "too_close_to_tell": 1}, "mean_difference": -0.1, "mean_absolute_difference_as_percent_of_the_mean_size": 0.8, "mean_absolute_difference_in_changes_between_members_as_percent_of_their_mean_size": 15.9}, "HSE06 against r²SCAN+rVV10": {"on_each_member's_sign": {"agree": 3, "disagree": 0}, "on_each_pair's_order": {"agree": 3, "disagree": 0}, "mean_difference": -2.3, "mean_absolute_difference_as_percent_of_the_mean_size": 2.8, "mean_absolute_difference_in_changes_between_members_as_percent_of_their_mean_size": 4.7}}}, {"quantity": "the polarisation that reverses by the layered hexagonal structure, in μC/cm²", "methods_and_checks": ["DFT, from structures that the learned potential PET-MAD proposed. Each semilocal functional has its own relaxations, and any other method is a single point on those of r²SCAN+rVV10. A film is a bulk cell, strained from its own composition's stress-free wurtzite phase. The nearest checks against measurements follow, for r²SCAN+rVV10. The polarisation, against the remanent one of AlScN, AlBN, AlYN, AlGdN, GaScN and ZnMgO films: 7% off on 15 values (mark 10%); the changes are 37% off; 6 of 6 go the right way. This met our marks."], "members": [{"member": "n = 0 (Al48N48)", "r²SCAN+rVV10": 125.6, "r²SCAN": 125.4, "PBEsol": 124.0, "LDA": 126.0}, {"member": "n = 4 (Al40Mg4Si4N48)", "r²SCAN+rVV10": 125.8, "r²SCAN": 125.8, "PBEsol": 124.3, "LDA": 126.1}, {"member": "n = 8 (Al32Mg8Si8N48)", "r²SCAN+rVV10": 125.1, "r²SCAN": 125.1, "PBEsol": 123.6, "LDA": 125.5}], "agreement": {"margin": 0.3, "all methods": {"on_each_member's_sign": {"agree": 3, "disagree": 0}, "on_each_pair's_order": {"agree": 1, "disagree": 0, "too_close_to_tell": 2}}, "r²SCAN against r²SCAN+rVV10": {"on_each_member's_sign": {"agree": 3, "disagree": 0}, "on_each_pair's_order": {"agree": 1, "disagree": 0, "too_close_to_tell": 2}, "mean_difference": -0.0667, "mean_absolute_difference_as_percent_of_the_mean_size": 0.1, "mean_absolute_difference_in_changes_between_members_as_percent_of_their_mean_size": 28.6}, "PBEsol against r²SCAN+rVV10": {"on_each_member's_sign": {"agree": 3, "disagree": 0}, "on_each_pair's_order": {"agree": 2, "disagree": 0, "too_close_to_tell": 1}, "mean_difference": -1.53, "mean_absolute_difference_as_percent_of_the_mean_size": 1.2, "mean_absolute_difference_in_changes_between_members_as_percent_of_their_mean_size": 14.3}, "LDA against r²SCAN+rVV10": {"on_each_member's_sign": {"agree": 3, "disagree": 0}, "on_each_pair's_order": {"agree": 2, "disagree": 0, "too_close_to_tell": 1}, "mean_difference": 0.367, "mean_absolute_difference_as_percent_of_the_mean_size": 0.3, "mean_absolute_difference_in_changes_between_members_as_percent_of_their_mean_size": 14.3}}}]}